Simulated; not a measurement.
{"formula": "Sr3MgH8", "space_group": "P6_3mc", "property": "Bader charges", "method": {"name": "r²SCAN, with Bader's analysis of the density", "program": "our DFT code", "known_error": "In our tests on over 100 crystals, our DFT code's and VASP's mean charges of an element differed by 0.01 e in the median, and by about 0.3 e at most, in perchlorates, where our DFT code's match a calculation with all the electrons."}, "notes": ["A Bader charge is not an oxidation state: in a salt it's usually smaller, and in an alloy it also counts how the atoms share the space.", "Our own script averages the atoms' charges, and gives any maximum of the density on a bond between two like atoms of a non-metal or metalloid to those atoms.", "The remaining notes are on the crystal's structure and ground state.", "The gap in r²SCAN is typically 20 to 30% too narrow, by our tests."], "values": {"mean_charges_e": {"Sr": 1.47, "Mg": 1.69, "H": -0.76}, "mean_basin_volumes_Å3": {"Sr": 18.4, "Mg": 5.9, "H": 11.5}}, "structure": {"cell": {"a": 7.749, "c": 5.892}, "sites": [["Sr", "6c", 0.1716, 0.8284, 0], ["Mg", "2b", "1/3", "2/3", 0.4972], ["H", "2a", 0, 0, 0.2841], ["H", "2b", "1/3", "2/3", 0.8429], ["H", "6c", 0.1821, 0.8179, 0.5849], ["H", "6c", 0.4537, 0.5463, 0.2771]], "relaxed_in": "r²SCAN", "starting_structure": "a calculated one from the Alexandria database"}, "ground_state": {"method": "r²SCAN", "program": "our DFT code", "energy_above_hull_meV_per_atom": 28, "magnetic_order": "none"}, "run_times": {"this_property": ["Our DFT code, r²SCAN single point with Bader charges (24 atoms, 175 k-points): 22 s on 4 vCPUs (Intel Xeon)."]}}